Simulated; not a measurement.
{"conductor": "Nb (bcc)", "boundary": "Σ39 (752)[-111] symmetric tilt boundary", "disorientation_deg": 32.2, "series": ["The resistance of grain boundaries in Nb (bcc): symmetric tilt about [-111]", "The resistance of the Σ39 (752)[-111] symmetric tilt boundary in cubic conductors"], "method": "Landauer transmission at zero bias between two semi-infinite perfect crystals, from plane-wave PAW DFT in our DFT code, in r²SCAN, PBEsol and LAK (the meta-GGA of Lebeda, Aschebrock and Kümmel), all on one structure. The junction's potential comes from a slab of 150 atoms, with about 15 Å or more of each crystal, k-points that span 38 Å or more, a Gaussian smearing of 0.1 eV and no search for lower electronic states. Each crystal's potential comes from a bulk run of its own. The plane waves fade out smoothly around 330 eV in r²SCAN, 300 eV in PBEsol and 570 eV in LAK. The conductance per area, G, is averaged over the electrons' energies at 300 K, with the atoms at rest, and is summed over 389 inequivalent k-points in r²SCAN, which the program refined. With G₁ and G₂ the perfect crystals' ballistic conductances, the specific resistance is 1/G − (1/G₁ + 1/G₂)/2, a formula that takes the arriving electrons' directions to be randomised. 1 fΩ m² is 10⁻¹⁵ Ω m². In r²SCAN, PBEsol and LAK we left out the program's second self-consistent run, at 300 K and on refined k-points.", "structure_found_by": "The clean boundary is flat, ordered and at 0 K. 1,503 trials on interatomic potentials, ranked by the learned potential PET-MAD, proposed its forms. r²SCAN relaxed the best in a periodic bicrystal, whose boundaries are about 14 Å apart, and this is the lowest that ended soundly, or the simplest that ties with it. It was then set between two perfect crystals at r²SCAN's lattice, which were held at the offset of that bicrystal's grains, and r²SCAN relaxed the 26 Å between them again, in a slab with about 7 Å or more of each.", "tests": "On 15 ordered grain boundaries in 11 conductors, 25 Å of each crystal in the slab changed the resistance by at most 0.5%. Relaxing a region about 10 Å thicker around each of those boundaries changed its resistance by at most 2%. As a second code, SIESTA with TBtrans repeated 200 of our smaller ordered boundaries in PBEsol, on the same structures and by the same formula. Of those, 95 had a guest, and 183 were drawn at random. It gave no result on 2 more. Our DFT code's whole resistance differed from SIESTA's by a median 1.3%, and by at most 20%.", "lab_check": "This method missed its lab check. As a share of what measured polycrystals show for each boundary crossed, which is itself uncertain by up to twofold, the median resistance of clean coincidence boundaries was about 90% in Al, 20% in Cu and 20% in Ni. Against less certain measurements it was about 50% in Au and 80% in Mo. Aluminium's coherent twin resisted 9 times as much as in its one measurement, in each of two programs. Earlier studies by this method missed too, as real boundaries in bulk metals resisted more than the calculated ones.", "results": {"r²SCAN": {"specific_resistance_fOhm_m2": 0.582, "conductance_per_fOhm_m2": 0.8969, "perfect_crystal's_ballistic_conductance_per_fOhm_m2": 1.88, "percent_of_channels_reflected": 52.2, "program's_estimate_of_the_k_sum's_error_in_the_conductance_percent": 0.9}, "PBEsol": {"specific_resistance_fOhm_m2": 0.558, "conductance_per_fOhm_m2": 0.9203, "perfect_crystal's_ballistic_conductance_per_fOhm_m2": 1.89, "percent_of_channels_reflected": 51.4, "program's_estimate_of_the_k_sum's_error_in_the_conductance_percent": 0.9}, "LAK": {"specific_resistance_fOhm_m2": 0.609, "conductance_per_fOhm_m2": 0.8696, "perfect_crystal's_ballistic_conductance_per_fOhm_m2": 1.85, "percent_of_channels_reflected": 53.0, "program's_estimate_of_the_k_sum's_error_in_the_conductance_percent": 0.9}}, "range_across_methods_as_percent_of_their_mean": 8.7, "resistivity_that_one_such_boundary_across_a_line_every_10_nm_would_add_uOhm_cm": {"r²SCAN": 5.82, "PBEsol": 5.58, "LAK": 6.09}, "copper_calculated_likewise": {"boundary": "Σ5 (210)[001] symmetric tilt boundary", "specific_resistance_fOhm_m2": {"r²SCAN": 0.142, "PBEsol": 0.14, "LAK": 0.146}, "this_boundary's_over_that": {"r²SCAN": 4.1, "PBEsol": 4.0, "LAK": 4.2}}, "the_boundary": {"about": "In r²SCAN, for the clean boundary in the periodic bicrystal. A bond joins atoms within 3.99 Å. An atom is disturbed if its neighbours lie, as a root mean square, over a tenth of the shortest bond from their places in either grain.", "lattice_constants_A": [3.303, 3.303, 3.303], "energy_J_m2": 1.095, "excess_volume_A3_per_A2": 0.11, "repeat's_area_A2": 48.2, "the_boundary's_plane_is": "no mirror or glide plane", "disturbed_atoms_per_nm2": 22.8, "net_bonds_missing_per_nm2": 0.0, "shortest_distances_A": {"bicrystal": {"Nb–Nb": 2.52}, "bulk": {"Nb–Nb": 2.86}}}, "its_electrons": {"method": "r²SCAN", "percent_reflected_at_0.15_eV_below_the_Fermi_level_at_it_and_0.15_eV_above": [53, 52, 52], "least_and_most_Bader_charge_e": {"between_the_crystals": {"Nb": [-0.25, 0.16]}, "in_the_lower_crystal": {"Nb": -0.01}}}, "structure": {"repeat_in_the_plane_A": [[2.8609, 0.0, 0.0], [0.0, 16.8442, 0.0]], "lower_crystal": {"fills_the_heights_below_A": 1.014, "vectors_A": [[2.8609, 0.0, 0.0], [0.0, 16.8442, 0.0], [0.9536, -7.1264, 0.374]], "atoms_A": [["Nb", 2.676, 14.498, 7.186]]}, "atoms_between_A": [["Nb", 1.72, 10.609, 1.199], ["Nb", 2.666, 3.491, 1.573], ["Nb", 0.79, 13.206, 1.943], ["Nb", 1.738, 6.088, 2.327], ["Nb", 2.69, 15.814, 2.677], ["Nb", 0.788, 8.677, 3.077], ["Nb", 1.722, 1.569, 3.454], ["Nb", 2.701, 11.266, 3.827], ["Nb", 0.776, 4.149, 4.213], ["Nb", 1.751, 13.871, 4.541], ["Nb", 2.694, 6.735, 4.944], ["Nb", 0.781, 16.474, 5.291], ["Nb", 1.76, 9.327, 5.705], ["Nb", 2.674, 2.217, 6.094], ["Nb", 0.817, 11.934, 6.423], ["Nb", 1.747, 4.801, 6.836], ["Nb", 2.725, 14.561, 7.13], ["Nb", 0.785, 7.391, 7.576], ["Nb", 1.73, 0.289, 7.933], ["Nb", 2.723, 9.975, 8.309], ["Nb", 0.78, 2.847, 8.735], ["Nb", 1.796, 12.574, 8.994], ["Nb", 2.686, 5.438, 9.426], ["Nb", 0.83, 15.269, 9.743], ["Nb", 1.711, 8.029, 10.221], ["Nb", 2.707, 0.963, 10.68], ["Nb", 0.818, 10.612, 10.929], ["Nb", 1.726, 3.488, 11.302], ["Nb", 2.752, 13.208, 11.446], ["Nb", 0.759, 6.036, 12.058], ["Nb", 1.78, 15.954, 12.356], ["Nb", 2.537, 8.589, 12.742], ["Nb", 0.901, 1.588, 13.705], ["Nb", 1.89, 11.271, 13.745], ["Nb", 2.822, 4.155, 13.762], ["Nb", 0.953, 13.856, 13.815], ["Nb", 0.445, 8.984, 15.109], ["Nb", 2.19, 16.073, 15.185], ["Nb", 1.386, 6.398, 15.192], ["Nb", 2.016, 3.674, 16.133], ["Nb", 0.122, 13.301, 16.155], ["Nb", 0.175, 1.106, 16.803], ["Nb", 1.221, 10.756, 16.866], ["Nb", 2.204, 8.153, 17.532], ["Nb", 1.151, 15.413, 17.806], ["Nb", 0.263, 5.61, 18.024], ["Nb", 2.125, 12.744, 18.644], ["Nb", 1.13, 3.051, 18.678], ["Nb", 0.272, 10.096, 19.44], ["Nb", 2.074, 0.484, 19.544], ["Nb", 1.231, 7.451, 20.062], ["Nb", 0.203, 14.76, 20.416], ["Nb", 2.133, 4.914, 20.693], ["Nb", 1.188, 12.103, 21.221], ["Nb", 0.168, 2.387, 21.387], ["Nb", 2.188, 9.448, 21.968], ["Nb", 1.125, 16.675, 22.224], ["Nb", 0.248, 6.828, 22.651], ["Nb", 2.105, 14.075, 23.014], ["Nb", 1.154, 4.265, 23.341], ["Nb", 0.233, 11.441, 23.796], ["Nb", 2.065, 1.72, 24.087], ["Nb", 1.197, 8.811, 24.528], ["Nb", 0.173, 15.996, 24.868], ["Nb", 2.124, 6.212, 25.253], ["Nb", 1.153, 13.395, 25.628], ["Nb", 0.186, 3.636, 25.991], ["Nb", 2.129, 10.779, 26.381], ["Nb", 1.115, 1.059, 26.752], ["Nb", 0.193, 8.172, 27.13]], "upper_crystal": {"fills_the_heights_above_A": 27.307, "vectors_A": [[-2.8609, 0.0, 0.0], [0.0, -16.8442, 0.0], [-0.9536, 7.1264, 0.374]], "atoms_A": [["Nb", 0.185, 2.346, 21.51]]}}, "run_times": ["r²SCAN relaxation between two leads, in our DFT code (108 atoms): 274 s on 32 vCPUs (AMD EPYC).", "r²SCAN transmission in our DFT code (150 atoms): 138 s on one H100.", "PBEsol transmission in our DFT code (150 atoms): 149 s on one H100.", "LAK transmission in our DFT code (150 atoms): 170 s on one H100."]}